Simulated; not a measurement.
{"subject": "A step of wet etching: the Ge–O bond of GeCl(OH)₂–OGeH₃, attacked in water by F⁻, with 3 further water molecules", "context": "The cluster is a free molecule that stands for one site of GeO₂, with no lattice to hold it. The etchant is met in ammonium fluoride and buffered HF. Clusters and etchants are crossed systematically, so this needn't be a workable etch, and one step's rate isn't a film's etch rate.", "cluster_smiles": "[OH][Ge:1]([OH])([Cl])[O:2][GeH3]", "etchant_smiles": "[F-:3]", "numbered_atoms": "1 is the centre, 2 leaves it, and 3 or an atom like it attacks. Protons on N, O, S and halogens are free to move, so the names are of the starting forms.", "total_charge": -1, "method": {"search": "A learned potential (OrbMol-v2), with a correction for the solvent that we fitted to DFT, searched at random for the complexes, intermediates and saddles, with protons passing directly or by way of the other molecules. It kept only paths on which the named etchant breaks the named bond, though a water may bind the centre too, and which leave the cluster's other bonds whole. So an attack by another of the molecules, on another bond or on a capping group may be faster. Most of that search ran on a quicker network that we taught to copy the potential, which then refined the lowest. All structures are closed shells, so no path by way of radicals, or of the solid's own electrons and holes, was searched.", "structures_and_vibrations": "B3LYP-D4 in PySCF, in a C-PCM continuum of water with SMD's radii (but at least 2 Å for metals), then converged the lowest candidates, followed each saddle downhill to both its ends by relaxations in short steps, and gave the vibrations, by differences of its forces. Its basis is def2-SVP on H to F, and def2-TZVP on heavier atoms without the main groups' f functions, with diffuse functions on N, chalcogens and halogens. Every structure, vibration and energy here is from DFT or beyond. ", "energies": "Final energies are single points by PySCF, in the def2-TZVPD basis with density fitting, in SMD's continuum of water at 25 °C, with SMD18's radii for Br and I and at least 2 Å for each metal. Elements past Kr have def2's scalar-relativistic core potentials, and there is no other relativity, no spin–orbit coupling and no counterpoise correction. The second continuum is C-PCM, with 1.2 times the van der Waals radii (1.32 Å for H, and at least 2.4 Å for metals) and no surface tensions. The values in a vacuum are on the same structures. There most ions with two or more negative charges don't bind their last electrons, which only the basis holds in. CCSD(T) is a composite estimate of its basis limit in a vacuum, with ωB97M-V's solvation energy added: Hartree–Fock in quadruple zeta, MP2's correlation extrapolated from triple and quadruple zeta (both by PySCF), and Psi4's DLPNO-CCSD(T) less its local MP2 in triple zeta, with its normal cut-offs, but for a tight one on pairs and looser ones on triples. The bases are jun-cc-pV(n+d)Z for H, B to F and Al to Cl, cc-pwCVnZ for the d block, and aug-cc-pwCVnZ less its highest diffuse shell for the heavier p block, with core potentials from Cu on. The d block's outer cores and the heavier p block's d shells are correlated, and other cores are frozen. On 14 small reactions of ours, the local approximation was 0.014 eV (0.6% of their mean size) from canonical CCSD(T) on average, and at most 0.04 eV (3%), and bound every complex a little too weakly.", "charges_and_bond_orders": "Charges, Wiberg's bond orders (both in intrinsic atomic orbitals) and frontier levels are ωB97M-V's in SMD. Atoms are numbered by their lines in that point's own structure, and angles are in degrees.", "free_energies": "A free energy adds to each method's energy the zero-point and thermal terms of a rigid rotor and harmonic oscillator, with Grimme's free-rotor entropy for soft modes, at 1 mol/L. Each state is the lowest arrangement that was found for it, with no symmetry number or entropy of conformers, so values are for one bond. Changes of conformer and of hydrogen bonds, the moves of protons away from an intermediate's centre or within the reactants' and products' complexes, and a metal's uptake of water are all taken to be fast.", "barriers_and_rates": "The barrier is the largest rise in free energy along the path, from the separate reactants, their complex, or any intermediate that is reached before that rise's top. B3LYP-D4, with estimated thermal terms, judges which minima off the path are so reached. But where such a minimum seemed deep enough to raise the barrier, and its way in lay within about 30 kJ/mol of that top, ωB97M-V at 25 °C settles it for all methods. Every method's barrier is along the path that is lowest by ωB97M-V, which needn't be its own lowest. Rates are Eyring's, with no tunnelling or recrossing. The continuum is that of pure water at 25 °C at every temperature, which is a rough stand-in for a hot or concentrated bath, and its own entropy is counted in the energy. Bringing molecules together costs a gas's entropy here, so a barrier from the separate reactants probably grows too fast with temperature, by roughly 15 kJ/mol in 100 K, and these rates give no reliable activation energy."}, "known_errors": "These calculations missed their check against measurements, in every method. On 31 measured rates of molecules in water, ωB97M-V's barriers are 13 kJ/mol (17%) off on average, which is over a hundredfold in rate. It orders 49 of 53 clearly different pairs of molecules' rates rightly, but its differences are about as far off as the measured ones are large. Against 19 etch rates of Si, Ge and their compounds, each taken as one site's barrier, it's 27 kJ/mol (30%) off, and orders only 16 of 21 clear pairs rightly, so it doesn't predict selectivities. Its 22 activation energies are 30 kJ/mol (51%) too low on average. No molecule tested an oxidation, fluoride's attack on Si, or any bond of Si or Ge but Si–O, and nothing tested HfO₂, ZrO₂, a low-k film or any III–V compound but AlN. In our own tests, three new searches in place of the one, with an earlier and less thorough way of following them up, moved 102 barriers by 4 kJ/mol (6%) on average, 13 of them by over 10, and by at most 26. Converging and vibrating the structures again in a triple-zeta basis on every atom moved 21 smaller cases' barriers by 1.2 kJ/mol (1.4%) on average, and by at most 4. The forces leave out the grid's response. Adding it, on a finer grid, moved 34 structures' free energies by 0.3 kJ/mol on average (0.4% of a typical barrier), and by at most 3.", "separate_reactants": {"about": "The zero of every level is the cluster alone at 1 mol/L, and the etchant together with its waters at 1 mol/L, each in the continuum.", "cluster": {"centre": "Ge2", "centre's_charge": 1.62, "centre's_neighbours": [{"atoms": "Ge2–O5", "group": "O(Ge), which leaves", "length_ang": 1.748, "bond_order": 0.82, "charge": -0.94, "hydrogen_bonds_accepted": 0}, {"atoms": "Ge2–O1", "group": "OH", "length_ang": 1.77, "bond_order": 0.79, "charge": -0.86, "hydrogen_bonds_accepted": 0, "angle_from_the_leaving_atom": 114}, {"atoms": "Ge2–O3", "group": "OH", "length_ang": 1.767, "bond_order": 0.79, "charge": -0.86, "hydrogen_bonds_accepted": 0, "angle_from_the_leaving_atom": 112}, {"atoms": "Ge2–Cl4", "group": "Cl", "length_ang": 2.179, "bond_order": 0.82, "charge": -0.36, "hydrogen_bonds_accepted": 0, "angle_from_the_leaving_atom": 109}], "highest_filled_eV": -10.974, "lowest_empty_eV": 0.401}, "etchant_with_its_waters": {"molecules": "F⁻ + 3 H₂O", "highest_filled_eV": -11.043, "imaginary_modes_counted_as_real_per_cm": ["44i"]}}, "mechanism": "associative: the centre takes a new group, and the bond breaks afterwards", "lowest_path_found": [{"point": "the reactants' complex", "molecules": "Ge₂H₅O₃Cl + F⁻ + 3 H₂O", "free_energy_at_25_C_kJ_per_mol": {"ωB97M-V": 17.3, "PBE0-D3(BJ)": 13.3, "r²SCAN-D4": 6.9, "LC-ωPBE-D3(BJ)": 22.3, "ωB97M-V in C-PCM": 8.8}, "energy_without_thermal_terms_by_ωB97M-V_kJ_per_mol": -62.9, "centre": "Ge2", "centre's_charge": 1.59, "centre's_neighbours": [{"atoms": "Ge2–O5", "group": "O(Ge), which leaves", "length_ang": 1.769, "bond_order": 0.76, "charge": -0.92, "hydrogen_bonds_accepted": 1}, {"atoms": "Ge2–O1", "group": "OH", "length_ang": 1.77, "bond_order": 0.79, "charge": -0.9, "hydrogen_bonds_accepted": 0, "angle_from_the_leaving_atom": 112}, {"atoms": "Ge2–O3", "group": "OH", "length_ang": 1.759, "bond_order": 0.83, "charge": -0.9, "hydrogen_bonds_accepted": 0, "angle_from_the_leaving_atom": 109}, {"atoms": "Ge2–Cl4", "group": "Cl", "length_ang": 2.169, "bond_order": 0.85, "charge": -0.35, "hydrogen_bonds_accepted": 0, "angle_from_the_leaving_atom": 109}]}, {"point": "saddle 1", "what": "Between the two ends of its descents, Ge2–F7 forms.", "unstable_mode_per_cm": "118i", "that_mode_mostly_changes": ["Ge2–F7"], "free_energy_at_25_C_kJ_per_mol": {"ωB97M-V": 23.0, "PBE0-D3(BJ)": 27.5, "r²SCAN-D4": 17.9, "LC-ωPBE-D3(BJ)": 31.2, "ωB97M-V in C-PCM": 16.4}, "energy_without_thermal_terms_by_ωB97M-V_kJ_per_mol": -51.9, "centre": "Ge2", "centre's_charge": 1.59, "centre's_neighbours": [{"atoms": "Ge2–O5", "group": "O(Ge), which leaves", "length_ang": 1.765, "bond_order": 0.77, "charge": -0.92, "hydrogen_bonds_accepted": 1}, {"atoms": "Ge2–O1", "group": "OH", "length_ang": 1.779, "bond_order": 0.78, "charge": -0.87, "hydrogen_bonds_accepted": 0, "angle_from_the_leaving_atom": 115}, {"atoms": "Ge2–O3", "group": "OH", "length_ang": 1.771, "bond_order": 0.8, "charge": -0.88, "hydrogen_bonds_accepted": 0, "angle_from_the_leaving_atom": 116}, {"atoms": "Ge2–Cl4", "group": "Cl", "length_ang": 2.203, "bond_order": 0.79, "charge": -0.4, "hydrogen_bonds_accepted": 0, "angle_from_the_leaving_atom": 103}, {"atoms": "Ge2–F7", "group": "F", "length_ang": 2.534, "bond_order": 0.12, "charge": -0.68, "hydrogen_bonds_accepted": 2, "angle_from_the_leaving_atom": 83}]}, {"point": "intermediate 1", "what": "an adduct", "molecules": "Ge₂H₅O₃ClF⁻ + 3 H₂O", "free_energy_at_25_C_kJ_per_mol": {"ωB97M-V": -10.3, "PBE0-D3(BJ)": -3.7, "r²SCAN-D4": -14.5, "LC-ωPBE-D3(BJ)": 2.3, "ωB97M-V in C-PCM": -23.9}, "energy_without_thermal_terms_by_ωB97M-V_kJ_per_mol": -89.1, "centre": "Ge2", "centre's_charge": 1.66, "centre's_neighbours": [{"atoms": "Ge2–O5", "group": "O(Ge), which leaves", "length_ang": 1.781, "bond_order": 0.73, "charge": -0.92, "hydrogen_bonds_accepted": 1}, {"atoms": "Ge2–O1", "group": "OH", "length_ang": 1.804, "bond_order": 0.72, "charge": -0.84, "hydrogen_bonds_accepted": 1, "angle_from_the_leaving_atom": 118}, {"atoms": "Ge2–O3", "group": "OH", "length_ang": 1.796, "bond_order": 0.75, "charge": -0.87, "hydrogen_bonds_accepted": 0, "angle_from_the_leaving_atom": 120}, {"atoms": "Ge2–Cl4", "group": "Cl", "length_ang": 2.432, "bond_order": 0.51, "charge": -0.56, "hydrogen_bonds_accepted": 0, "angle_from_the_leaving_atom": 93}, {"atoms": "Ge2–F7", "group": "F", "length_ang": 1.843, "bond_order": 0.48, "charge": -0.61, "hydrogen_bonds_accepted": 1, "angle_from_the_leaving_atom": 92}]}, {"point": "saddle 2", "what": "Between the two ends of its descents, Ge2–O9 forms.", "unstable_mode_per_cm": "75i", "that_mode_mostly_changes": ["Ge2–O9"], "free_energy_at_25_C_kJ_per_mol": {"ωB97M-V": 27.0, "PBE0-D3(BJ)": 40.4, "r²SCAN-D4": 21.2, "LC-ωPBE-D3(BJ)": 43.2, "ωB97M-V in C-PCM": 13.1}, "energy_without_thermal_terms_by_ωB97M-V_kJ_per_mol": -55.2, "centre": "Ge2", "centre's_charge": 1.58, "centre's_neighbours": [{"atoms": "Ge2–O5", "group": "O(Ge), which leaves", "length_ang": 1.819, "bond_order": 0.68, "charge": -0.91, "hydrogen_bonds_accepted": 1}, {"atoms": "Ge2–O1", "group": "OH", "length_ang": 1.834, "bond_order": 0.68, "charge": -0.9, "hydrogen_bonds_accepted": 0, "angle_from_the_leaving_atom": 156}, {"atoms": "Ge2–O3", "group": "OH", "length_ang": 1.856, "bond_order": 0.62, "charge": -0.87, "hydrogen_bonds_accepted": 1, "angle_from_the_leaving_atom": 89}, {"atoms": "Ge2–Cl4", "group": "Cl", "length_ang": 2.256, "bond_order": 0.7, "charge": -0.46, "hydrogen_bonds_accepted": 0, "angle_from_the_leaving_atom": 102}, {"atoms": "Ge2–F7", "group": "F", "length_ang": 1.876, "bond_order": 0.47, "charge": -0.63, "hydrogen_bonds_accepted": 0, "angle_from_the_leaving_atom": 89}, {"atoms": "Ge2–O9", "group": "OH₂", "length_ang": 2.722, "bond_order": 0.1, "charge": -0.78, "hydrogen_bonds_accepted": 0, "angle_from_the_leaving_atom": 77}]}, {"point": "intermediate 2", "what": "an adduct", "molecules": "Ge₂H₇O₄ClF⁻ + 2 H₂O", "free_energy_at_25_C_kJ_per_mol": {"ωB97M-V": 16.9, "PBE0-D3(BJ)": 29.7, "r²SCAN-D4": 10.4, "LC-ωPBE-D3(BJ)": 33.1, "ωB97M-V in C-PCM": -0.2}, "energy_without_thermal_terms_by_ωB97M-V_kJ_per_mol": -62.5, "centre": "Ge2", "centre's_charge": 1.61, "centre's_neighbours": [{"atoms": "Ge2–O5", "group": "O(Ge), which leaves", "length_ang": 1.836, "bond_order": 0.63, "charge": -0.93, "hydrogen_bonds_accepted": 1}, {"atoms": "Ge2–O1", "group": "OH", "length_ang": 1.834, "bond_order": 0.67, "charge": -0.9, "hydrogen_bonds_accepted": 0, "angle_from_the_leaving_atom": 92}, {"atoms": "Ge2–O3", "group": "OH₂", "length_ang": 2.152, "bond_order": 0.3, "charge": -0.71, "hydrogen_bonds_accepted": 0, "angle_from_the_leaving_atom": 90}, {"atoms": "Ge2–Cl4", "group": "Cl", "length_ang": 2.484, "bond_order": 0.48, "charge": -0.6, "hydrogen_bonds_accepted": 0, "angle_from_the_leaving_atom": 176}, {"atoms": "Ge2–F7", "group": "F", "length_ang": 1.841, "bond_order": 0.5, "charge": -0.64, "hydrogen_bonds_accepted": 0, "angle_from_the_leaving_atom": 95}, {"atoms": "Ge2–O9", "group": "OH", "length_ang": 1.841, "bond_order": 0.66, "charge": -0.89, "hydrogen_bonds_accepted": 0, "angle_from_the_leaving_atom": 94}]}, {"point": "saddle 3", "what": "Between the two ends of its descents, H16 moves from O1 to O8 and H17 moves from O8 to O5.", "unstable_mode_per_cm": "285i", "that_mode_mostly_changes": ["O1–H16", "O8–H16"], "free_energy_at_25_C_kJ_per_mol": {"ωB97M-V": 52.3, "PBE0-D3(BJ)": 57.0, "r²SCAN-D4": 33.0, "LC-ωPBE-D3(BJ)": 64.1, "ωB97M-V in C-PCM": 33.5}, "energy_without_thermal_terms_by_ωB97M-V_kJ_per_mol": -28.5, "centre": "Ge2", "centre's_charge": 1.6, "centre's_neighbours": [{"atoms": "Ge2–O5", "group": "O(Ge), which leaves", "length_ang": 1.891, "bond_order": 0.56, "charge": -0.92, "hydrogen_bonds_accepted": 1}, {"atoms": "Ge2–O1", "group": "OH", "length_ang": 1.946, "bond_order": 0.51, "charge": -0.81, "hydrogen_bonds_accepted": 1, "angle_from_the_leaving_atom": 88}, {"atoms": "Ge2–O3", "group": "OH", "length_ang": 1.861, "bond_order": 0.63, "charge": -0.9, "hydrogen_bonds_accepted": 0, "angle_from_the_leaving_atom": 93}, {"atoms": "Ge2–Cl4", "group": "Cl", "length_ang": 2.458, "bond_order": 0.5, "charge": -0.59, "hydrogen_bonds_accepted": 0, "angle_from_the_leaving_atom": 91}, {"atoms": "Ge2–F7", "group": "F", "length_ang": 1.87, "bond_order": 0.48, "charge": -0.65, "hydrogen_bonds_accepted": 0, "angle_from_the_leaving_atom": 175}, {"atoms": "Ge2–O9", "group": "OH", "length_ang": 1.869, "bond_order": 0.59, "charge": -0.87, "hydrogen_bonds_accepted": 1, "angle_from_the_leaving_atom": 91}], "other_changing_bonds": [{"atoms": "O1–H16", "length_ang": 1.358, "bond_order": 0.3}, {"atoms": "O5–H17", "length_ang": 1.507, "bond_order": 0.2}, {"atoms": "O8–H16", "length_ang": 1.107, "bond_order": 0.53}, {"atoms": "O8–H17", "length_ang": 1.041, "bond_order": 0.63}]}, {"point": "intermediate 3", "what": "an adduct", "molecules": "Ge₂H₇O₄ClF⁻ + 2 H₂O", "free_energy_at_25_C_kJ_per_mol": {"ωB97M-V": 15.5, "PBE0-D3(BJ)": 28.8, "r²SCAN-D4": 10.6, "LC-ωPBE-D3(BJ)": 30.9, "ωB97M-V in C-PCM": -0.5}, "energy_without_thermal_terms_by_ωB97M-V_kJ_per_mol": -64.1, "centre": "Ge2", "centre's_charge": 1.61, "centre's_neighbours": [{"atoms": "Ge2–O5", "group": "OH(Ge), which leaves", "length_ang": 2.056, "bond_order": 0.36, "charge": -0.79, "hydrogen_bonds_accepted": 0}, {"atoms": "Ge2–O1", "group": "OH", "length_ang": 1.84, "bond_order": 0.66, "charge": -0.91, "hydrogen_bonds_accepted": 0, "angle_from_the_leaving_atom": 87}, {"atoms": "Ge2–O3", "group": "OH", "length_ang": 1.85, "bond_order": 0.64, "charge": -0.89, "hydrogen_bonds_accepted": 0, "angle_from_the_leaving_atom": 86}, {"atoms": "Ge2–Cl4", "group": "Cl", "length_ang": 2.452, "bond_order": 0.5, "charge": -0.59, "hydrogen_bonds_accepted": 0, "angle_from_the_leaving_atom": 87}, {"atoms": "Ge2–F7", "group": "F", "length_ang": 1.854, "bond_order": 0.49, "charge": -0.65, "hydrogen_bonds_accepted": 0, "angle_from_the_leaving_atom": 175}, {"atoms": "Ge2–O9", "group": "OH", "length_ang": 1.858, "bond_order": 0.6, "charge": -0.87, "hydrogen_bonds_accepted": 1, "angle_from_the_leaving_atom": 91}]}, {"point": "saddle 4", "what": "Between the two ends of its descents, Ge2–O5 breaks.", "unstable_mode_per_cm": "84i", "that_mode_mostly_changes": ["Ge2–O5"], "free_energy_at_25_C_kJ_per_mol": {"ωB97M-V": 27.0, "PBE0-D3(BJ)": 38.4, "r²SCAN-D4": 22.6, "LC-ωPBE-D3(BJ)": 42.5, "ωB97M-V in C-PCM": 12.6}, "energy_without_thermal_terms_by_ωB97M-V_kJ_per_mol": -52.3, "centre": "Ge2", "centre's_charge": 1.62, "centre's_neighbours": [{"atoms": "Ge2–O5", "group": "OH(Ge), which leaves", "length_ang": 2.498, "bond_order": 0.16, "charge": -0.83, "hydrogen_bonds_accepted": 0}, {"atoms": "Ge2–O1", "group": "OH", "length_ang": 1.838, "bond_order": 0.66, "charge": -0.83, "hydrogen_bonds_accepted": 1, "angle_from_the_leaving_atom": 81}, {"atoms": "Ge2–O3", "group": "OH", "length_ang": 1.818, "bond_order": 0.69, "charge": -0.91, "hydrogen_bonds_accepted": 0, "angle_from_the_leaving_atom": 175}, {"atoms": "Ge2–Cl4", "group": "Cl", "length_ang": 2.416, "bond_order": 0.52, "charge": -0.56, "hydrogen_bonds_accepted": 0, "angle_from_the_leaving_atom": 86}, {"atoms": "Ge2–F7", "group": "F", "length_ang": 1.833, "bond_order": 0.5, "charge": -0.64, "hydrogen_bonds_accepted": 0, "angle_from_the_leaving_atom": 87}, {"atoms": "Ge2–O10", "group": "OH", "length_ang": 1.821, "bond_order": 0.7, "charge": -0.89, "hydrogen_bonds_accepted": 0, "angle_from_the_leaving_atom": 75}]}, {"point": "the products' complex", "molecules": "GeH₃O₃ClF⁻ + GeH₄O + 2 H₂O", "free_energy_at_25_C_kJ_per_mol": {"ωB97M-V": -7.3, "PBE0-D3(BJ)": -2.7, "r²SCAN-D4": -13.7, "LC-ωPBE-D3(BJ)": 4.4, "ωB97M-V in C-PCM": -20.3}, "energy_without_thermal_terms_by_ωB97M-V_kJ_per_mol": -86.9, "centre": "Ge2", "centre's_charge": 1.66, "centre's_neighbours": [{"atoms": "Ge2–O5", "group": "OH(Ge), which leaves", "length_ang": 3.894, "bond_order": 0, "charge": -0.87, "hydrogen_bonds_accepted": 1}, {"atoms": "Ge2–O1", "group": "OH", "length_ang": 1.805, "bond_order": 0.71, "charge": -0.83, "hydrogen_bonds_accepted": 1}, {"atoms": "Ge2–O3", "group": "OH", "length_ang": 1.793, "bond_order": 0.75, "charge": -0.87, "hydrogen_bonds_accepted": 0}, {"atoms": "Ge2–Cl4", "group": "Cl", "length_ang": 2.411, "bond_order": 0.54, "charge": -0.56, "hydrogen_bonds_accepted": 0}, {"atoms": "Ge2–F7", "group": "F", "length_ang": 1.836, "bond_order": 0.49, "charge": -0.61, "hydrogen_bonds_accepted": 1}, {"atoms": "Ge2–O9", "group": "OH", "length_ang": 1.799, "bond_order": 0.72, "charge": -0.84, "hydrogen_bonds_accepted": 1}]}], "barrier": {"at_25_C_kJ_per_mol": {"ωB97M-V": 62.5, "PBE0-D3(BJ)": 60.7, "r²SCAN-D4": 47.5, "LC-ωPBE-D3(BJ)": 64.1, "ωB97M-V in C-PCM": 57.4}, "range_over_the_methods_kJ_per_mol": 16.6, "that_range_as_percent_of_ωB97M-V's_barrier": 27, "by_ωB97M-V_it_runs": "from intermediate 1 to saddle 3", "its_parts_by_ωB97M-V_kJ_per_mol": {"energy_in_a_vacuum": 84.1, "the_continuum": -23.6, "zero_point_energy": -6.3, "thermal_enthalpy": -6.5, "minus_T_times_entropy": 14.8}, "the_same_rise_by_the_structures'_B3LYP-D4_kJ_per_mol": 59.3}, "rates": [{"celsius": 25, "barrier_by_ωB97M-V_kJ_per_mol": 62.5, "log10_of_the_rate_per_second_with_1_mol_per_L_of_etchant": {"ωB97M-V": 1.8, "PBE0-D3(BJ)": 2.2, "r²SCAN-D4": 4.5, "LC-ωPBE-D3(BJ)": 1.6, "ωB97M-V in C-PCM": 2.7}, "log10_of_the_dilute_rate_constant_from_the_separate_reactants_by_ωB97M-V_L_per_mol_s": 3.6}, {"celsius": 80, "barrier_by_ωB97M-V_kJ_per_mol": 65.9, "log10_of_the_rate_per_second_with_1_mol_per_L_of_etchant": {"ωB97M-V": 3.1, "PBE0-D3(BJ)": 2.4, "r²SCAN-D4": 5.5, "LC-ωPBE-D3(BJ)": 1.4, "ωB97M-V in C-PCM": 4.1}}], "another_path": {"mechanism": "associative: the centre takes a new group, and the bond breaks afterwards", "points": ["the reactants' complex", "saddle 1", "intermediate 1", {"point": "saddle 5", "what": "Between the two ends of its descents, H16 moves from O9 to O5 and H18 moves from O1 to O9.", "unstable_mode_per_cm": "1028i", "that_mode_mostly_changes": ["O9–H18", "O1–H18"], "free_energy_at_25_C_kJ_per_mol": {"ωB97M-V": 69.2, "PBE0-D3(BJ)": 66.5, "r²SCAN-D4": 50.0, "LC-ωPBE-D3(BJ)": 74.7, "ωB97M-V in C-PCM": 58.5}, "energy_without_thermal_terms_by_ωB97M-V_kJ_per_mol": 4.6, "centre": "Ge2", "centre's_charge": 1.58, "centre's_neighbours": [{"atoms": "Ge2–O5", "group": "OH(Ge), which leaves", "length_ang": 1.989, "bond_order": 0.43, "charge": -0.82, "hydrogen_bonds_accepted": 0}, {"atoms": "Ge2–O1", "group": "OH", "length_ang": 1.756, "bond_order": 0.86, "charge": -0.93, "hydrogen_bonds_accepted": 1, "angle_from_the_leaving_atom": 91}, {"atoms": "Ge2–O3", "group": "OH", "length_ang": 1.8, "bond_order": 0.73, "charge": -0.87, "hydrogen_bonds_accepted": 0, "angle_from_the_leaving_atom": 86}, {"atoms": "Ge2–Cl4", "group": "Cl", "length_ang": 2.214, "bond_order": 0.76, "charge": -0.4, "hydrogen_bonds_accepted": 0, "angle_from_the_leaving_atom": 90}, {"atoms": "Ge2–F7", "group": "F", "length_ang": 1.882, "bond_order": 0.46, "charge": -0.62, "hydrogen_bonds_accepted": 1, "angle_from_the_leaving_atom": 175}], "other_changing_bonds": [{"atoms": "O1–H18", "length_ang": 1.197, "bond_order": 0.44}, {"atoms": "O5–H16", "length_ang": 1.074, "bond_order": 0.57}, {"atoms": "O9–H16", "length_ang": 1.415, "bond_order": 0.27}, {"atoms": "O9–H18", "length_ang": 1.234, "bond_order": 0.41}]}, {"point": "intermediate 4", "what": "an adduct", "molecules": "Ge₂H₅O₃ClF⁻ + 3 H₂O", "free_energy_at_25_C_kJ_per_mol": {"ωB97M-V": 60.4, "PBE0-D3(BJ)": 63.8, "r²SCAN-D4": 50.4, "LC-ωPBE-D3(BJ)": 70.3, "ωB97M-V in C-PCM": 51.0}, "energy_without_thermal_terms_by_ωB97M-V_kJ_per_mol": -11.1, "centre": "Ge2", "centre's_charge": 1.57, "centre's_neighbours": [{"atoms": "Ge2–O5", "group": "OH(Ge), which leaves", "length_ang": 2.076, "bond_order": 0.35, "charge": -0.79, "hydrogen_bonds_accepted": 0}, {"atoms": "Ge2–O1", "group": "OH", "length_ang": 1.807, "bond_order": 0.71, "charge": -0.87, "hydrogen_bonds_accepted": 0, "angle_from_the_leaving_atom": 81}, {"atoms": "Ge2–O3", "group": "O", "length_ang": 1.721, "bond_order": 0.99, "charge": -1.02, "hydrogen_bonds_accepted": 2, "angle_from_the_leaving_atom": 92}, {"atoms": "Ge2–Cl4", "group": "Cl", "length_ang": 2.233, "bond_order": 0.73, "charge": -0.42, "hydrogen_bonds_accepted": 0, "angle_from_the_leaving_atom": 88}, {"atoms": "Ge2–F7", "group": "F", "length_ang": 1.866, "bond_order": 0.48, "charge": -0.65, "hydrogen_bonds_accepted": 0, "angle_from_the_leaving_atom": 169}], "imaginary_modes_counted_as_real_per_cm": ["43i"]}, {"point": "saddle 6", "what": "Between the two ends of its descents, Ge2–O5 breaks.", "unstable_mode_per_cm": "73i", "that_mode_mostly_changes": ["Ge2–O5"], "free_energy_at_25_C_kJ_per_mol": {"ωB97M-V": 63.8, "PBE0-D3(BJ)": 66.8, "r²SCAN-D4": 55.1, "LC-ωPBE-D3(BJ)": 75.2, "ωB97M-V in C-PCM": 56.1}, "energy_without_thermal_terms_by_ωB97M-V_kJ_per_mol": -11.4, "centre": "Ge2", "centre's_charge": 1.57, "centre's_neighbours": [{"atoms": "Ge2–O5", "group": "OH(Ge), which leaves", "length_ang": 2.325, "bond_order": 0.22, "charge": -0.82, "hydrogen_bonds_accepted": 0}, {"atoms": "Ge2–O1", "group": "OH", "length_ang": 1.79, "bond_order": 0.75, "charge": -0.87, "hydrogen_bonds_accepted": 0, "angle_from_the_leaving_atom": 81}, {"atoms": "Ge2–O3", "group": "O", "length_ang": 1.713, "bond_order": 1.02, "charge": -1.0, "hydrogen_bonds_accepted": 2, "angle_from_the_leaving_atom": 88}, {"atoms": "Ge2–Cl4", "group": "Cl", "length_ang": 2.207, "bond_order": 0.76, "charge": -0.39, "hydrogen_bonds_accepted": 0, "angle_from_the_leaving_atom": 86}, {"atoms": "Ge2–F7", "group": "F", "length_ang": 1.84, "bond_order": 0.5, "charge": -0.61, "hydrogen_bonds_accepted": 1, "angle_from_the_leaving_atom": 170}]}, "the products' complex"], "barrier_at_25_C_kJ_per_mol": {"ωB97M-V": 79.5, "PBE0-D3(BJ)": 70.4, "r²SCAN-D4": 69.6, "LC-ωPBE-D3(BJ)": 75.2, "ωB97M-V in C-PCM": 82.4}}, "net_reaction": {"about": "That bond's reaction with the neutral reagent, between separate molecules in the continuum with no explicit water, each at 1 mol/L but for water, which is pure. Against eight measured equilibria, ωB97M-V's net reactions are 28 kJ/mol (109%) too favourable for the four in which HF replaces a borate's OH, and 6 (47%) off on average for the rest. Against the NBS tables (Wagman et al., J. Phys. Chem. Ref. Data 11, Suppl. 2, 1982), ωB97M-V in SMD hydrates a lone HF 14 kJ/mol (43%) too weakly, and a water 4 kJ/mol (16%) too strongly, which by itself makes the side with HF too high.", "smiles": "F + [OH][Ge]([OH])([Cl])[O][GeH3] >> [OH][GeH3] + [OH][Ge]([OH])([F])[Cl]", "free_energy_at_25_C_kJ_per_mol": {"ωB97M-V": -18.7, "PBE0-D3(BJ)": -17.5, "r²SCAN-D4": -21.9, "LC-ωPBE-D3(BJ)": -17.2, "CCSD(T)": -13.1, "ωB97M-V in C-PCM": -14.1}, "energy_without_thermal_terms_by_ωB97M-V_kJ_per_mol": -10.3}, "other_saddles_or_held_points": {"about": "These are the structures' own B3LYP-D4 energies, with no thermal terms, above the reactants' complex. None is on the paths above.", "list": [{"between": ["the reactants' complex", "an adduct"], "is_a_saddle": true, "energy_kJ_per_mol": 40.9, "changing_bonds_ang": ["Ge–O 2.70"]}, {"between": ["intermediate 3", "an adduct"], "is_a_saddle": true, "energy_kJ_per_mol": 60.7, "changing_bonds_ang": ["Ge–F 2.54"]}, {"between": ["an adduct", "an adduct"], "is_a_saddle": true, "energy_kJ_per_mol": 64.4, "changing_bonds_ang": ["F–H 2.52"]}]}, "starts_in_the_search": 9686, "series": ["Ge–OGeH₃, with OH or Cl on the centre, in which what changes is the number of Cl groups on the centre", "GeCl(OH)₂–OGeH₃ with each etchant"], "structures_ang": {"the separate cluster": ["O -0.994 -0.337 2.290", "Ge -0.953 -0.440 0.524", "O -1.861 -1.930 0.244", "Cl -1.999 1.265 -0.340", "O 0.660 -0.528 -0.144", "Ge 1.703 0.729 -0.987", "H -0.511 0.433 2.636", "H -1.885 -2.186 -0.693", "H 1.731 1.970 -0.084", "H 1.052 1.004 -2.349", "H 3.057 0.020 -1.094"], "the reactants' complex": ["O 0.012 2.000 1.231", "Ge -1.456 1.306 0.527", "O -1.760 1.781 -1.139", "Cl -3.097 2.092 1.706", "O -1.466 -0.460 0.631", "Ge -1.023 -1.556 2.038", "F 0.254 1.148 -2.522", "O -0.053 -1.336 -1.679", "O 1.951 1.422 -0.525", "O 2.225 -1.348 -0.152", "H 0.792 1.812 0.626", "H -0.963 1.551 -1.732", "H -0.893 -2.928 1.371", "H -2.187 -1.477 3.036", "H 0.296 -1.040 2.629", "H -0.646 -1.154 -0.921", "H 0.072 -0.438 -2.085", "H 2.180 0.483 -0.341", "H 1.367 1.366 -1.329", "H 2.957 -1.770 -0.626", "H 1.436 -1.454 -0.744"], "saddle 1": ["O -0.811 2.467 -0.434", "Ge 0.761 1.670 -0.186", "O 1.767 1.284 -1.591", "Cl 1.880 3.388 0.621", "O 0.804 0.506 1.140", "Ge 1.492 -1.194 1.160", "F -0.842 -0.005 -1.207", "O 0.949 -1.140 -2.619", "O -1.634 0.331 2.554", "O -2.662 -1.025 0.328", "H -1.365 1.764 -0.831", "H 1.553 0.405 -1.996", "H 2.729 -1.200 0.251", "H 1.835 -1.408 2.639", "H 0.389 -2.137 0.665", "H 1.348 -1.861 -2.109", "H 0.154 -0.851 -2.087", "H -2.104 -0.148 1.835", "H -0.752 0.492 2.159", "H -3.510 -0.689 0.003", "H -1.977 -0.649 -0.294"], "intermediate 1": ["O 0.547 -1.918 0.468", "Ge 0.425 -0.307 1.270", "O 1.338 0.113 2.758", "Cl -1.368 -1.194 2.653", "O -0.637 0.908 0.517", "Ge -1.960 1.913 1.282", "F 1.868 0.256 0.272", "O 0.179 -1.791 -2.327", "O -0.813 0.816 -2.211", "O 2.790 -0.690 -2.165", "H -0.106 -2.523 0.856", "H 0.813 -0.115 3.542", "H -1.568 2.185 2.740", "H -1.949 3.186 0.422", "H -3.278 1.139 1.150", "H 0.273 -1.931 -1.360", "H -0.222 -0.893 -2.383", "H -0.141 1.417 -2.568", "H -0.723 0.892 -1.230", "H 2.577 -0.315 -1.287", "H 1.954 -1.147 -2.399"], "saddle 2": ["O -1.764 -1.558 -1.720", "Ge -0.266 -0.572 -1.337", "O -1.321 0.946 -1.170", "Cl 0.594 -0.181 -3.386", "O 0.979 0.205 -0.263", "Ge 2.529 -0.593 0.256", "F 0.640 -2.202 -1.131", "O -1.935 1.454 1.437", "O -1.123 -1.208 1.168", "O 0.674 2.447 1.244", "H -1.510 -2.490 -1.807", "H -2.138 0.822 -1.679", "H 3.305 -1.064 -0.984", "H 2.225 -1.739 1.233", "H 3.269 0.554 0.969", "H -1.924 -1.738 1.049", "H -1.843 1.339 0.458", "H -1.452 -0.316 1.425", "H 0.784 1.651 0.661", "H -1.085 1.891 1.657", "H 1.362 2.353 1.919"], "intermediate 2": ["O 0.765 -0.134 -1.951", "Ge -0.892 -0.092 -1.168", "O -0.175 -1.727 0.032", "Cl -1.565 -1.816 -2.824", "O -0.325 1.086 0.121", "Ge -1.183 1.475 1.664", "F -1.562 1.209 -2.286", "O 2.299 1.368 0.509", "O -2.504 -0.418 -0.340", "O 2.235 -1.295 1.060", "H 0.724 -0.729 -2.714", "H -0.773 -1.857 0.785", "H -1.393 0.181 2.470", "H -0.219 2.431 2.389", "H -2.518 2.168 1.343", "H 2.737 1.547 -0.337", "H 1.326 1.318 0.292", "H -3.013 -1.040 -0.881", "H 2.385 -0.334 0.858", "H 0.739 -1.570 0.420", "H 2.913 -1.772 0.558"], "saddle 3": ["O 1.735 0.414 0.968", "Ge -0.199 0.551 1.138", "O -2.022 0.845 1.364", "Cl 0.155 2.981 1.246", "O -0.310 0.621 -0.748", "Ge -1.821 0.919 -1.687", "F 0.062 0.507 2.989", "O 1.901 -0.347 -1.335", "O -0.375 -1.309 1.102", "O 1.005 -2.729 -0.693", "H 2.120 1.293 1.111", "H -2.167 1.789 1.527", "H -2.399 2.296 -1.320", "H -1.347 0.898 -3.154", "H -2.833 -0.211 -1.425", "H 2.025 -0.012 -0.288", "H 0.942 0.057 -1.370", "H -0.294 -1.655 2.003", "H 1.711 -1.331 -1.225", "H 0.483 -2.267 0.026", "H 1.629 -3.308 -0.229"], "intermediate 3": ["O 1.649 0.354 1.347", "Ge -0.178 0.557 1.427", "O -1.999 0.858 1.292", "Cl 0.147 2.985 1.551", "O -0.151 0.772 -0.618", "Ge -1.661 0.865 -1.680", "F -0.220 0.515 3.280", "O 1.793 -0.528 -1.883", "O -0.389 -1.281 1.260", "O 1.096 -2.705 -0.440", "H 2.060 1.229 1.409", "H -2.178 1.794 1.464", "H -2.330 2.199 -1.346", "H -1.077 0.839 -3.101", "H -2.528 -0.363 -1.388", "H 2.670 -0.213 -1.615", "H 0.624 0.330 -1.076", "H -1.328 -1.509 1.205", "H 1.661 -1.380 -1.388", "H 0.542 -2.198 0.219", "H 1.798 -3.119 0.083"], "saddle 4": ["O -0.810 0.594 -1.351", "Ge -1.488 -0.909 -0.538", "O -3.103 -1.149 -1.338", "Cl -0.269 -2.190 -2.185", "O 0.675 -0.760 0.703", "Ge 2.328 -0.759 -0.082", "F -2.173 0.213 0.739", "O 0.498 1.437 2.321", "O 0.074 2.763 -0.013", "O -1.483 -2.328 0.603", "H -0.195 0.333 -2.054", "H -3.019 -1.734 -2.105", "H 2.658 -2.235 -0.328", "H 2.246 0.050 -1.384", "H 3.279 -0.107 0.935", "H -0.652 3.404 -0.004", "H 0.599 -0.002 1.337", "H 0.361 2.034 1.541", "H -0.276 1.981 -0.518", "H -0.622 -2.306 1.053", "H 1.372 1.670 2.668"], "the products' complex": ["O 0.293 -0.154 -1.929", "Ge -1.311 -0.683 -1.292", "O -2.712 -0.788 -2.405", "Cl -0.726 -2.981 -1.730", "O 1.965 1.047 -0.092", "Ge 2.531 -0.203 1.111", "F -1.730 1.071 -0.949", "O -0.127 2.636 0.703", "O -1.527 -1.059 0.454", "O -0.939 0.687 2.590", "H 0.784 -0.920 -2.269", "H -2.769 -1.676 -2.793", "H 3.872 -0.764 0.602", "H 1.461 -1.300 1.204", "H 2.701 0.575 2.422", "H -0.773 2.231 0.092", "H 0.707 2.156 0.478", "H -1.320 -1.992 0.629", "H 1.405 0.627 -0.787", "H -0.632 1.460 2.067", "H -1.155 0.031 1.894"], "saddle 5": ["O -0.845 1.004 0.173", "Ge 0.550 0.265 -0.596", "O 2.208 0.959 -0.701", "Cl 0.312 -1.769 -1.438", "O 1.125 -0.512 1.142", "Ge 2.791 -1.079 1.685", "F 0.153 1.016 -2.275", "O -3.269 0.241 -0.691", "O -0.687 0.419 2.516", "O -2.350 0.516 -3.328", "H -2.366 0.500 -0.354", "H 2.318 1.397 -1.560", "H 3.359 -1.827 0.477", "H 3.599 0.168 2.063", "H 2.503 -1.988 2.886", "H 0.414 -0.210 1.889", "H -3.371 -0.689 -0.439", "H -0.870 0.761 1.345", "H -1.354 -0.251 2.729", "H -2.795 0.377 -2.462", "H -1.426 0.699 -3.062"], "intermediate 4": ["O 2.276 -1.281 0.189", "Ge 1.097 0.060 0.471", "O 0.661 1.284 -0.658", "Cl -0.123 -0.122 2.332", "O -0.188 -1.314 -0.408", "Ge -0.102 -3.154 -0.216", "F 2.409 1.008 1.399", "O -2.664 -0.424 -0.641", "O 1.611 3.720 -0.249", "O -1.799 2.113 -0.761", "H 3.111 -1.060 0.632", "H -1.136 -0.985 -0.483", "H 0.931 -3.628 -1.241", "H -1.529 -3.615 -0.541", "H 0.299 -3.436 1.234", "H -2.471 0.554 -0.645", "H -3.159 -0.585 0.177", "H 2.291 3.644 0.435", "H 1.279 2.778 -0.374", "H -0.833 1.807 -0.689", "H -1.960 2.638 0.037"], "saddle 6": ["O -1.938 -0.858 1.657", "Ge -0.644 -0.866 0.420", "O -0.756 -0.221 -1.163", "Cl 1.368 -1.206 1.262", "O -0.417 1.314 1.196", "Ge 0.517 1.991 2.626", "F -0.930 -2.654 0.094", "O 1.037 -1.078 -2.904", "O 0.800 -3.667 -1.874", "O -0.394 2.356 -1.309", "H -2.021 0.044 2.008", "H -0.571 1.362 -1.366", "H 1.998 2.076 2.231", "H -0.091 3.374 2.908", "H 0.246 0.978 3.741", "H 0.377 -0.730 -2.230", "H 1.877 -0.654 -2.675", "H 0.185 -3.436 -1.152", "H 0.972 -2.797 -2.301", "H -0.389 1.893 0.392", "H -1.227 2.781 -1.562"]}, "run_times": ["search by a learned potential (OrbMol-v2) plus a model of solvation, 3 runs (10 to 21 atoms): 62 to 1,356 s each on 16 vCPUs (AMD EPYC, Intel Xeon).", "convergence of saddles, with the descents to their ends, by B3LYP-D4 in C-PCM water, in PySCF, 9 runs (21 atoms): 213 to 662 s each on 8 vCPUs (AMD EPYC, Intel Xeon).", "relaxation of the lowest candidates by B3LYP-D4 in C-PCM water, in PySCF, 6 runs (21 atoms): 300 to 491 s each on 8 vCPUs (AMD EPYC, Intel Xeon).", "vibrations by B3LYP-D4 in C-PCM water, in PySCF, 13 runs (11 to 21 atoms): 120 to 895 s each on 16 vCPUs (AMD EPYC, Intel Xeon).", "def2-TZVPD single points in PySCF, in four functionals in SMD water, and in ωB97M-V also in C-PCM and a vacuum, 19 runs (2 to 21 atoms): 11 to 1,001 s each on 4 vCPUs (AMD EPYC, Intel Xeon).", "relaxation of the lowest candidates by B3LYP-D4 in C-PCM water, in PySCF, 5 runs (2 to 11 atoms): 12 to 314 s each on 4 vCPUs (AMD EPYC, Intel Xeon).", "vibrations by B3LYP-D4 in C-PCM water, in PySCF, 4 runs (2 to 10 atoms): 7 to 75 s each on 4 vCPUs (AMD EPYC, Intel Xeon).", "search by a learned potential (OrbMol-v2) plus a model of solvation, 3 runs (2 to 7 atoms): 11 to 111 s each on 4 vCPUs (AMD EPYC)."]}